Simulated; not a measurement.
{"formula": "TaIrSi", "space_group": "Pnma", "property": "Bader charges", "method": {"name": "r²SCAN, with Bader's analysis of the density", "program": "our DFT code", "known_error": "In our tests on over 100 crystals, our DFT code's and VASP's mean charges of an element differed by 0.01 e in the median, and by about 0.3 e at most, in perchlorates, where our DFT code's match a calculation with all the electrons."}, "notes": ["A Bader charge is not an oxidation state: in a salt it's usually smaller, and in an alloy it also counts how the atoms share the space.", "Our own script averages the atoms' charges, and gives any maximum of the density on a bond between two like atoms of a non-metal or metalloid to those atoms.", "Electrons between the atoms, as in an electride, count as an atom's unless the density has a maximum there.", "The values leave out spin–orbit coupling."], "structure": {"cell": {"a": 6.401, "b": 3.78, "c": 7.276}, "sites": [["Ta", "4c", 0.024, 0.25, 0.1715], ["Ir", "4c", 0.145, 0.25, 0.5654], ["Si", "4c", 0.2685, 0.25, 0.8758]], "relaxed_in": "r²SCAN", "starting_structure": "a measured one from the Crystallography Open Database"}, "values": {"mean_charges_e": {"Ta": 1.4, "Ir": -1.84, "Si": 0.45}, "mean_basin_volumes_Å3": {"Ta": 13.4, "Ir": 19.8, "Si": 10.8}}, "ground_state": {"method": "r²SCAN", "program": "our DFT code", "energy_above_hull_meV_per_atom": 0, "magnetic_order": "none"}, "run_times": {"this_property": ["Our DFT code, r²SCAN single point with Bader charges (12 atoms, 500 k-points): 45 s on 4 vCPUs (AMD EPYC)."]}}